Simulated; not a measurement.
{"material": "amorphous Nb₆₇Ti₂₀Pb₁₃ oxide", "family": "optical oxide films and glasses", "design": {"base": "Nb", "second": "Pb", "second_percent": 13, "third": "Ti", "third_percent": 20, "fourth": null, "fourth_percent": 0}, "nominal_atomic_percent": {"Nb": 20.9, "O": 68.8, "Pb": 4.06, "Ti": 6.24}, "method": "One cell of this glass, which learned potentials quenched from the melt and DFT then relaxed. One cell's values scatter about the glass's. Springs kept the hot anions from pairing. So fast a quench leaves more disorder than a real glass has, and the composition may really crystallise or unmix. VASP then calculated the cells in r²SCAN+rVV10 at one k-point, without spin. A learned potential proposes how the ions follow a strain or a field, and directions in which it slides are pinned. That can leave one cell's modulus a fifth too high. The moduli are Voigt's averages, an upper bound. Neighbours are counted within 1.32 times the cation's usual distance to its three nearest anions, and their means are over the cations. The mean bond length averages each kind of bond's median. The formation energy is from the elements' crystals and molecules, with no correction. The electrons' responses are plain r²SCAN's. The spectrum is of independent electrons on a finer mesh, with the empty bands raised by HSE06's shift. Tauc's line is fitted where α is 30,000 to 200,000 per cm, and no gap is given where it ends well below the cells' lowest transitions. The index is at 633 nm, from ε∞ in a finite field, with that spectrum's dispersion.", "check_against_measurements": {"summary": "Against measurements on dense films and bulk glasses of oxides and oxynitrides, this method's mean error, and its root-mean-square error in a change, were: density 1% low and 5% (45 cases); Young's modulus 18% low and 21% (29 cases); index 1% high and 3% (34 cases); dielectric constant κ 3% low and 37% (76 cases); Tauc gap 13% low and 23% (31 cases, and 1 with no value). Over amorphous materials of all sorts, they were 1% high and 2% for 50 bond lengths, and 1% high and 13% for 53 coordination numbers. No formation energy or thermal conductivity was compared.", "properties": {"density": {"bar": "met", "least_change_taken_as_resolved": "12%"}, "Young's modulus": {"bar": "missed, with an error in a change of 21% (23% among films), against a bar of 11% and 64% for predicting no change", "least_change_taken_as_resolved": "26%"}, "refractive index": {"bar": "missed, with an error in a change of 4.1% among films, against a bar of 3.5% and 19% for predicting no change", "least_change_taken_as_resolved": "7%"}, "dielectric constant κ": {"bar": "missed, with an error in a change of 37% (45% among films), against a bar of 15% and 90% for predicting no change", "least_change_taken_as_resolved": "57%"}, "Tauc gap": {"bar": "missed, with an error in a change of 23%, against a bar of 9% and 39% for predicting no change", "least_change_taken_as_resolved": "26%"}, "mean bond length": {"bar": "missed, with an error in a change of 2.7% among films, against a bar of 2% and 22% for predicting no change", "least_change_taken_as_resolved": "4%"}, "mean coordination number": {"bar": "missed, with an error in a change of 13% (15% among films), against a bar of 10% and 69% for predicting no change", "least_change_taken_as_resolved": "17%"}}}, "atoms_in_the_cell": {"Nb": 20, "O": 66, "Pb": 4, "Ti": 6}, "density_g_per_cm3": 4.785, "youngs_modulus_gpa": 73.723, "mean_coordination": 5.767, "mean_bond_length_angstrom": 2.038, "formation_energy_ev_per_atom": -2.814, "static_dielectric_constant": 23.042, "refractive_index": 2.225, "tauc_gap_ev": 3.977, "bulk_modulus_gpa": 69.916, "shear_modulus_gpa": 27.836, "electronic_dielectric_constant": 4.677, "hse06_gap_between_levels_at_gamma_ev": 3.884, "failures": [], "structure_from_the_learned_potential": {"cubic_cell_side_angstrom": 11.181, "positions_angstrom": {"Nb": [[9.086, 0.544, 11.063], [9.998, 6.69, 3.966], [0.845, 3.806, 4.645], [2.065, 5.907, 9.701], [2.9, 3.085, 2.229], [5.031, 4.581, 0.059], [0.577, 2.92, 0.015], [8.516, 8.913, 10.119], [3.348, 8.601, 7.386], [3.272, 2.538, 8.928], [7.896, 3.855, 9.869], [7.708, 6.083, 1.184], [6.622, 8.091, 7.031], [5.474, 1.717, 4.206], [4.806, 6.584, 2.702], [8.266, 11.143, 5.909], [9.67, 10.035, 2.608], [0.662, 7.244, 6.506], [6.552, 2.397, 7.06], [4.479, 9.855, 4.406]], "O": [[10.571, 2.905, 4.167], [9.486, 9.667, 0.741], [7.479, 10.742, 10.813], [7.868, 9.342, 6.244], [9.17, 5.841, 2.281], [2.921, 9.98, 3.286], [1.408, 3.05, 6.239], [2.866, 9.25, 5.563], [8.891, 10.936, 4.112], [10.545, 3.378, 1.231], [1.822, 4.589, 3.056], [1.2, 0.14, 5.378], [3.854, 5.743, 10.403], [3.936, 0.598, 5.0], [9.65, 10.423, 9.558], [0.224, 6.675, 2.665], [1.965, 1.848, 9.953], [0.29, 4.433, 9.962], [6.848, 0.473, 7.354], [0.38, 8.249, 4.806], [4.987, 2.692, 5.781], [4.343, 4.518, 1.872], [7.05, 9.055, 8.862], [6.888, 6.804, 5.693], [2.018, 4.326, 0.643], [4.463, 1.983, 2.627], [4.878, 7.35, 7.64], [5.634, 6.522, 0.948], [2.431, 6.705, 6.298], [8.11, 2.225, 10.873], [8.936, 5.288, 10.754], [4.837, 5.596, 4.376], [9.194, 4.846, 8.251], [0.26, 5.568, 5.051], [5.151, 9.3, 6.195], [9.192, 8.313, 3.398], [7.628, 6.774, 8.001], [6.445, 3.429, 3.692], [5.198, 2.299, 8.372], [4.291, 2.968, 10.721], [3.015, 6.919, 2.165], [1.102, 6.663, 11.127], [1.761, 1.952, 1.354], [6.248, 4.562, 9.53], [9.358, 0.731, 1.75], [7.836, 7.737, 0.31], [9.73, 7.625, 9.549], [10.642, 1.513, 10.366], [0.254, 10.128, 2.886], [3.609, 9.966, 8.458], [5.958, 11.021, 3.895], [7.934, 2.732, 8.322], [9.795, 6.958, 6.185], [8.682, 5.326, 4.666], [7.029, 4.313, 6.361], [2.659, 7.401, 8.894], [9.745, 0.322, 6.818], [6.823, 6.125, 2.966], [7.313, 1.658, 5.296], [6.966, 4.326, 0.697], [0.486, 6.198, 8.219], [1.14, 8.811, 7.379], [2.346, 2.486, 4.032], [2.873, 1.357, 7.489], [2.716, 4.268, 8.561], [5.088, 8.309, 3.434]], "Pb": [[4.219, 5.289, 6.703], [8.874, 2.857, 2.677], [5.728, 11.013, 9.298], [0.302, 11.11, 8.302]], "Ti": [[8.384, 5.769, 6.691], [2.403, 1.445, 5.711], [1.543, 5.987, 1.674], [6.712, 5.006, 4.491], [10.233, 5.789, 9.395], [1.446, 9.787, 4.363]]}}, "structure_relaxed_by_dft": {"cubic_cell_side_angstrom": 11.183, "positions_angstrom": {"Nb": [[9.098, 0.535, 11.054], [9.993, 6.687, 3.958], [0.87, 3.826, 4.646], [2.054, 5.925, 9.709], [2.904, 3.073, 2.22], [5.042, 4.595, 0.064], [0.564, 2.93, 0.027], [8.527, 8.914, 10.13], [3.334, 8.596, 7.374], [3.267, 2.546, 8.969], [7.903, 3.832, 9.873], [7.727, 6.065, 1.172], [6.62, 8.075, 7.04], [5.482, 1.716, 4.194], [4.813, 6.58, 2.688], [8.258, 11.132, 5.924], [9.658, 10.056, 2.621], [0.629, 7.263, 6.505], [6.54, 2.398, 7.065], [4.491, 9.851, 4.404]], "O": [[10.613, 2.883, 4.193], [9.47, 9.665, 0.754], [7.481, 10.753, 10.775], [7.872, 9.331, 6.246], [9.191, 5.839, 2.277], [2.919, 9.971, 3.285], [1.514, 3.123, 6.234], [2.87, 9.25, 5.557], [8.862, 10.954, 4.108], [10.531, 3.408, 1.237], [1.852, 4.597, 3.075], [1.239, 0.172, 5.405], [3.847, 5.737, 10.414], [3.962, 0.579, 4.993], [9.695, 10.416, 9.586], [0.236, 6.677, 2.682], [1.925, 1.852, 9.952], [0.295, 4.451, 9.973], [6.842, 0.467, 7.357], [0.384, 8.268, 4.815], [4.95, 2.678, 5.772], [4.35, 4.528, 1.876], [7.064, 9.028, 8.853], [6.898, 6.803, 5.682], [2.008, 4.326, 0.666], [4.469, 1.987, 2.606], [4.868, 7.333, 7.602], [5.652, 6.513, 0.922], [2.401, 6.716, 6.3], [8.079, 2.209, 10.869], [8.933, 5.288, 10.744], [4.838, 5.61, 4.371], [9.207, 4.815, 8.241], [0.245, 5.583, 5.049], [5.165, 9.302, 6.182], [9.205, 8.32, 3.43], [7.605, 6.724, 8.0], [6.443, 3.432, 3.696], [5.186, 2.308, 8.377], [4.268, 2.973, 10.745], [3.029, 6.919, 2.151], [1.119, 6.682, 11.147], [1.728, 1.949, 1.363], [6.254, 4.553, 9.541], [9.383, 0.734, 1.742], [7.851, 7.729, 0.313], [9.701, 7.617, 9.514], [10.601, 1.568, 10.351], [0.24, 10.165, 2.912], [3.592, 9.959, 8.45], [5.958, 11.027, 3.861], [7.932, 2.72, 8.308], [9.786, 6.956, 6.206], [8.683, 5.311, 4.669], [7.018, 4.3, 6.352], [2.662, 7.409, 8.892], [9.742, 0.324, 6.823], [6.831, 6.113, 2.956], [7.291, 1.653, 5.3], [6.978, 4.31, 0.711], [0.494, 6.211, 8.239], [1.122, 8.828, 7.39], [2.368, 2.483, 4.018], [2.882, 1.363, 7.508], [2.713, 4.268, 8.581], [5.087, 8.306, 3.409]], "Pb": [[4.172, 5.262, 6.68], [8.889, 2.842, 2.725], [5.705, 11.002, 9.303], [0.338, 11.128, 8.288]], "Ti": [[8.378, 5.744, 6.692], [2.461, 1.472, 5.725], [1.549, 5.988, 1.686], [6.713, 5.016, 4.486], [10.227, 5.782, 9.376], [1.448, 9.816, 4.369]]}}, "run_times": ["melt and quench on the learned potential PET-MAD-S 1.6, 6 runs (96 to 103 atoms): 8,504 to 9,189 s each on 4 vCPUs (AMD EPYC).", "r²SCAN+rVV10 relaxation in VASP, 6 runs (96 to 103 atoms): 462 to 1,711 s each on 16 vCPUs (AMD EPYC, Intel Xeon).", "r²SCAN response to a field in VASP, 4 runs (96 to 103 atoms): 1,739 to 5,311 s each on 16 vCPUs (AMD EPYC, Intel Xeon).", "r²SCAN response to a field in VASP (again, by damped steps, as the Born charges had missed their sum rule), 4 runs (96 to 103 atoms): 4,152 to 8,467 s each on 16 vCPUs (AMD EPYC).", "r²SCAN+rVV10 force constants in VASP, 4 runs (96 to 103 atoms): 740 to 1,270 s each on 16 vCPUs (AMD EPYC, Intel Xeon).", "r²SCAN+rVV10 elastic constants in VASP, 5 runs (96 to 103 atoms): 1,088 to 2,005 s each on 16 vCPUs (AMD EPYC, Intel Xeon).", "HSE06 levels in VASP, 4 runs (96 to 103 atoms): 220 to 487 s each on 16 vCPUs (AMD EPYC, Intel Xeon).", "r²SCAN optical spectrum in VASP, 4 runs (96 to 103 atoms): 785 to 1,109 s each on 16 vCPUs (AMD EPYC, Intel Xeon).", "r²SCAN+rVV10 elastic constants in VASP, with no result: 1,892 s on 16 vCPUs (AMD EPYC)."]}